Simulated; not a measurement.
{"formula": "MgHfRhCu", "space_group": "F-43m", "property": "optical response and colour of a metal", "method": {"name": "r²SCAN", "program": "dft", "known_error": "In our tests on 21 metals, its reflectance near 633 nm missed the measured one by 4 percentage points in the median, but by 19 to 28 in copper, TiN and AuAl₂, and in an earlier test by 38 in VN."}, "notes": ["The spectrum is that of independent particles, without local fields or spin–orbit coupling. The free electrons' damping isn't calculated, but taken as 0.1 eV. The transitions between bands are smeared by 0.1 eV, and their lifetimes, which would smooth peaks and dips, are left out.", "A reflectance is a flat surface's at normal incidence, and the colour is that of its mirror reflection in daylight. They and ε are means over polarisations. The film is free-standing and has that mean ε, and the sunlight is AM1.5G. The sphere is far smaller than the wavelength, and a value for a range is a mean over photon energy. The dip is the lowest clear local minimum from 390 to 750 nm, and its place is only rough.", "r²SCAN puts the filled d bands of Cu too high, so any transitions from them begin too low, in a true metal by some tenths of an eV.", "The lowest plasmon is taken as the first energy at which ε₁ rises through zero with an ε₂ under 2, or under 5 if that zero is sharp. The strongest peak of energy loss can lie far higher. Over 8 eV ε₁ often grazes zero, so the plasmon can be many eV wide, and another zero could have counted. Its energy hasn't been tested against measurement."], "values": {"unscreened_plasma_energy_of_free_electrons_eV": 5.55, "lowest_plasmon_eV": 13.59, "interband_onset_eV": null, "reflectance_percent": {"450 nm": 42, "550 nm": 34, "633 nm": 37, "650 nm": 39}, "permittivity_at_633_nm": {"ε1": -0.01, "ε2": 7.2}, "dip_in_reflectance": {"wavelength_nm": 520, "reflectance_percent": 34}, "interband_ε2": {"0.5 eV": 112, "0.75 eV": 42, "1 eV": 23, "1.25 eV": 11, "1.5 eV": 7.1, "2 eV": 7.0, "3 eV": 14, "5 eV": 11}, "plasmonic_quality_−ε1/ε2_at_633_nm": 0.0, "colour_CIELAB": {"L*": 66, "a*": 5, "b*": -8, "C*": 10}, "sunlight_absorbed_by_an_opaque_piece_percent": 39, "daylight_through_a_10_nm_film_percent": 45, "absorption_of_a_small_sphere_in_water_um2_per_um3": {"400 to 700 nm": 18, "700 to 1350 nm": 8.1}, "mean_interband_ε2_from_800_to_2500_nm": 32}, "structure": {"cell": {"a": 6.343}, "sites": [["Mg", "4a", 0, 0, 0], ["Hf", "4b", 0.5, 0.5, 0.5], ["Rh", "4c", 0.25, 0.25, 0.25], ["Cu", "4d", 0.75, 0.75, 0.75]], "relaxed_in": "r²SCAN", "starting_structure": "a calculated one from the Alexandria database"}, "ground_state": {"method": "r²SCAN", "program": "dft", "energy_above_hull_meV_per_atom": 75, "magnetic_order": "none"}, "notes_on_the_results": {"notes": ["The mean ε₁ first rises through zero at 1.96 eV, but with an ε₂ of 7.2 that is too damped to count as a plasmon. The lowest zero that is sharp, or has little loss, is the plasmon at 13.59 eV.", "Up to 8 eV, the mean ε₂ of the transitions between bands has local peaks of 115 at 0.5 eV, 16 at 3.2 eV and 11 at 5.0 eV. It is already over 1 at 0.3 eV, the lowest energy that is looked at, so no onset is given. A clear window, in which it stays under 1 just above the plasmon, is looked for only where the plasmon lies under 5 eV.", "Between 0.5 and 5 eV, a small sphere of it in water absorbs with its most prominent peak at 1.80 eV, where its cross-section for each volume is 30 μm² per μm³ and ε is −3.2 + 6.4i. By 5 eV that cross-section has risen further, to 45. The sphere's plasmon needs ε₁ near −3.5 and a small ε₂."]}, "run_times": {"this_property": ["r²SCAN single point with independent-particle optics (4 atoms, 1,024 k-points, 67 bands, k·p interpolation between the k-points): 44 s on 4 vCPUs (Intel Xeon)."]}}